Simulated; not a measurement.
{"formula": "KI", "space_group": "Pm-3m", "property": "Bader charges", "method": {"name": "r²SCAN+rVV10, with Bader's analysis of the density", "program": "our DFT code", "known_error": "In our tests on over 100 crystals, our DFT code's and VASP's mean charges of an element differed by 0.01 e in the median, and by about 0.3 e at most, in perchlorates, where our DFT code's match a calculation with all the electrons."}, "notes": ["A Bader charge is not an oxidation state: in a salt it's usually smaller, and in an alloy it also counts how the atoms share the space.", "Our own script averages the atoms' charges, and gives any maximum of the density on a bond between two like atoms of a non-metal or metalloid to those atoms.", "The values leave out spin–orbit coupling.", "The remaining notes are on the crystal's structure and ground state.", "A real form can lie above another if it is made at high pressure or temperature. DFT can also misrank two forms, as r²SCAN puts rutile above anatase, and hcp Co above bcc.", "The gap of a halide in r²SCAN+rVV10 is typically 25 to 35% too narrow, by our tests."], "values": {"mean_charges_e": {"K": 0.83, "I": -0.83}, "mean_basin_volumes_Å3": {"K": 22.9, "I": 53.3}}, "structure": {"cell": {"a": 4.238}, "sites": [["K", "1a", 0, 0, 0], ["I", "1b", 0.5, 0.5, 0.5]], "relaxed_in": "r²SCAN+rVV10", "starting_structure": "a calculated one from the Materials Project"}, "ground_state": {"method": "r²SCAN+rVV10", "program": "our DFT code", "energy_above_hull_meV_per_atom": 41, "magnetic_order": "none"}, "notes_on_the_results": {"notes": ["The remaining notes are on the crystal's structure and ground state.", "The crystal lies 41 meV per atom above another structure of this formula, a measured one (COD 9008654) in space group Fm-3m."]}, "run_times": {"this_property": ["Our DFT code, r²SCAN+rVV10 single point with Bader charges (2 atoms, 500 k-points): 3 s on 4 vCPUs (AMD EPYC)."]}}